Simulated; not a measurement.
{"material": "amorphous Hf₀.₈Ti₀.₂O₁.₇₁N₀.₁₉ on GaN", "family": "amorphous insulators on GaN and silicon carbide", "design": {"channel": "GaN", "host": "Hf", "guest": "Ti", "share": 0.2, "nitrogen": 0.1}, "what": "one cell of amorphous Hf₀.₈Ti₀.₂O₁.₇₁N₀.₁₉", "formula": "Hf28Ti7N6O61", "method": "Quenched from the melt with the learned potential PET-MAD, which also gave the vibrations, and relaxed with its cell in r²SCAN (our DFT code). The gap with vibrations is from one snapshot, so its difference from the gap at rest is noisy. A gap is at Γ. It passes over one filled level for every 20 anions, and up to as many empty ones that are spread over fewer than ten atoms. The optical permittivity is from r²SCAN in VASP.", "check_against_measurements": {"summary": "Barriers for holes were compared with 18 photoemission values from three groups, mostly of simple oxides on GaN. A change of insulator within one group's values was 0.63 eV off, against 1.03 eV for predicting no change, but among the metal oxides alone it was hardly better than predicting no change. Barriers for electrons failed the same check (1.6 eV off, no better than no change), and oxynitrides, the interface's own dipole and the other properties are unchecked.", "properties": {"barrier for holes": {"bar": "missed, with an error in a change of 0.63 eV, where 0.5 was allowed and predicting no change gives 1.03", "least_change_taken_as_resolved": "0.65 eV"}}, "failed": {"barrier for electrons": "an error in a change of 1.63 eV, against a bar of 0.50 and 1.60 for predicting no change"}}, "known_limit": "Against 12 measured cases on GaN and SiC, ten of this method's conduction edges were within about 0.8 eV, as often high as low. MgO's was about 3 eV too low, and that of an oxide of Al and Ti 1.5 eV too high. So a change in the barrier for electrons between insulators was no better than predicting none.", "caveats": ["By our own rule, a cell is partly crystallised if its cations' strongest Bragg peak is over half a perfect crystal's. Glassy ones have 0.15 to 0.4 of it, and some lie between.", "The hybrid's gaps of these glasses can miss those of real films by about 2 eV either way. Silica's is 9.9 eV against a measured 8.9 (Afanas'ev and Stesmans, 2000), and MgO's barriers on GaN are 2.3 eV for holes and 0.1 for electrons, against a measured 1.2 and 2.8 (Supardan and colleagues, 2019)."], "quench_ps": 13.8, "partly_crystallised": false, "density_g_cm3": 7.974, "optical_permittivity_zz": 4.676, "gap_ev": {"r2scan": 3.631, "hse06": 4.797, "dielectric_dependent_pbe0": 5.23, "dielectric_dependent_pbe0_with_vibrations": 4.841}, "cations": {"Hf": {"anions_around": 6.286, "median_bond_angstrom": 2.117}, "Ti": {"anions_around": 5.286, "median_bond_angstrom": 1.919}}, "largest_force_left_ev_angstrom": 0.036, "structure_from_learned_potential": {"lattice_angstrom": [[10.966, 0.0, 0.0], [0.0, 10.966, 0.0], [0.0, 0.0, 10.966]], "sites_fractional": [["O", 0.4485, 0.5624, 0.9517], ["O", 0.0791, 0.9177, 0.0499], ["Ti", 0.1144, 0.6229, 0.7288], ["O", 0.868, 0.7436, 0.4259], ["Hf", 0.8252, 0.5448, 0.7304], ["O", 0.7067, 0.2583, 0.8484], ["N", 0.2525, 0.4171, 0.0578], ["O", 0.9179, 0.2701, 0.455], ["O", 0.301, 0.0669, 0.2041], ["Ti", 0.9839, 0.9176, 0.1956], ["Hf", 0.082, 0.432, 0.2354], ["Hf", 0.2428, 0.5329, 0.4657], ["O", 0.6481, 0.9191, 0.1798], ["O", 0.931, 0.1662, 0.9234], ["Hf", 0.1529, 0.9798, 0.6394], ["O", 0.2159, 0.5755, 0.8586], ["O", 0.4094, 0.1267, 0.4674], ["Hf", 0.6405, 0.567, 0.9841], ["Ti", 0.6821, 0.1336, 0.7531], ["O", 0.9778, 0.3712, 0.0615], ["O", 0.1035, 0.5865, 0.1199], ["O", 0.1184, 0.0842, 0.4684], ["O", 0.7288, 0.6447, 0.1227], ["O", 0.9078, 0.4816, 0.2698], ["Hf", 0.3723, 0.0746, 0.8468], ["O", 0.1358, 0.9051, 0.278], ["Hf", 0.4244, 0.7701, 0.8905], ["Hf", 0.4175, 0.8226, 0.6039], ["O", 0.4019, 0.2508, 0.9344], ["O", 0.6911, 0.4861, 0.6064], ["O", 0.2183, 0.1212, 0.9636], ["O", 0.7925, 0.4775, 0.904], ["N", 0.7546, 0.1481, 0.5993], ["O", 0.5646, 0.6924, 0.5533], ["Hf", 0.8192, 0.6303, 0.2827], ["Hf", 0.3933, 0.2596, 0.6046], ["O", 0.7497, 0.9692, 0.4313], ["Hf", 0.3316, 0.4228, 0.8869], ["Hf", 0.8101, 0.3068, 0.9916], ["Hf", 0.751, 0.0557, 0.2351], ["Ti", 0.228, 0.7982, 0.3777], ["O", 0.1718, 0.4918, 0.6336], ["Hf", 0.2494, 0.1497, 0.3706], ["N", 0.8339, 0.8005, 0.9308], ["O", 0.9275, 0.0435, 0.3062], ["Ti", 0.6985, 0.8075, 0.4901], ["Hf", 0.2556, 0.9078, 0.1096], ["Hf", 0.6004, 0.0951, 0.4894], ["Hf", 0.7021, 0.8168, 0.8027], ["O", 0.9798, 0.9343, 0.5731], ["O", 0.2488, 0.3029, 0.4989], ["O", 0.5928, 0.7639, 0.9712], ["O", 0.6485, 0.6183, 0.7944], ["O", 0.3121, 0.9193, 0.74], ["O", 0.53, 0.8668, 0.761], ["O", 0.1697, 0.2626, 0.2446], ["O", 0.3941, 0.9449, 0.9763], ["O", 0.428, 0.3988, 0.7289], ["N", 0.7904, 0.7689, 0.6427], ["O", 0.6561, 0.4084, 0.0732], ["O", 0.0689, 0.9934, 0.8061], ["O", 0.1473, 0.3539, 0.8436], ["Hf", 0.0766, 0.4923, 0.9669], ["Hf", 0.5235, 0.5456, 0.6627], ["O", 0.1268, 0.6881, 0.4387], ["Hf", 0.5203, 0.5941, 0.375], ["O", 0.8951, 0.7755, 0.1964], ["O", 0.2641, 0.1502, 0.7115], ["O", 0.4437, 0.2739, 0.2098], ["O", 0.4765, 0.5721, 0.2043], ["O", 0.2526, 0.5137, 0.2862], ["O", 0.7597, 0.9976, 0.8168], ["O", 0.9677, 0.6018, 0.6188], ["O", 0.0338, 0.1776, 0.6558], ["O", 0.7304, 0.204, 0.1236], ["O", 0.6568, 0.4555, 0.3576], ["O", 0.2733, 0.9033, 0.5068], ["O", 0.9862, 0.5888, 0.8383], ["O", 0.1127, 0.7791, 0.6747], ["O", 0.361, 0.6952, 0.447], ["Hf", 0.6128, 0.3206, 0.2298], ["Hf", 0.3108, 0.5959, 0.1269], ["O", 0.3092, 0.7696, 0.2276], ["O", 0.6583, 0.7124, 0.3499], ["O", 0.5674, 0.2805, 0.5513], ["N", 0.8544, 0.9796, 0.0935], ["Hf", 0.09, 0.1808, 0.8366], ["O", 0.5102, 0.1221, 0.7224], ["Hf", 0.0463, 0.3452, 0.5723], ["Hf", 0.9259, 0.9635, 0.9245], ["Ti", 0.9493, 0.7621, 0.5698], ["Hf", 0.744, 0.3311, 0.5124], ["N", 0.6801, 0.1941, 0.3551], ["O", 0.2882, 0.7452, 0.0092], ["O", 0.5519, 0.9142, 0.5167], ["O", 0.0813, 0.4432, 0.4204], ["Hf", 0.9136, 0.0848, 0.4886], ["O", 0.4297, 0.4845, 0.5043], ["O", 0.3964, 0.6742, 0.723], ["Ti", 0.7517, 0.8211, 0.0846], ["Hf", 0.3029, 0.2363, 0.1005], ["O", 0.8867, 0.3858, 0.6565]]}, "structure_after_r2scan": {"lattice_angstrom": [[10.72, 0.091, -0.292], [0.091, 10.924, -0.138], [-0.292, -0.138, 11.379]], "sites_fractional": [["O", 0.4895, 0.5453, 0.8905], ["O", 0.0922, 0.9122, 0.062], ["Ti", 0.1122, 0.6229, 0.7383], ["O", 0.8575, 0.7376, 0.4346], ["Hf", 0.8383, 0.5109, 0.7355], ["O", 0.713, 0.2552, 0.8454], ["N", 0.2738, 0.4273, 0.0512], ["O", 0.8947, 0.2604, 0.4463], ["O", 0.3165, 0.0647, 0.1834], ["Ti", 0.9872, 0.9287, 0.1998], ["Hf", 0.0709, 0.4315, 0.2376], ["Hf", 0.2354, 0.527, 0.4759], ["O", 0.6441, 0.9294, 0.1588], ["O", 0.9371, 0.1689, 0.9268], ["Hf", 0.1484, 0.9693, 0.6582], ["O", 0.227, 0.5805, 0.8622], ["O", 0.3847, 0.1217, 0.4527], ["Hf", 0.6649, 0.5725, 0.9687], ["Ti", 0.6816, 0.1311, 0.746], ["O", 0.9898, 0.3691, 0.0643], ["O", 0.1046, 0.581, 0.127], ["O", 0.0977, 0.1438, 0.4558], ["O", 0.7253, 0.6592, 0.1198], ["O", 0.894, 0.4913, 0.2569], ["Hf", 0.3717, 0.0753, 0.8521], ["O", 0.1521, 0.9476, 0.2979], ["Hf", 0.4214, 0.7705, 0.8836], ["Hf", 0.4206, 0.8228, 0.6079], ["O", 0.4096, 0.2477, 0.9341], ["O", 0.6817, 0.458, 0.6306], ["O", 0.218, 0.129, 0.9532], ["O", 0.8103, 0.4675, 0.9086], ["N", 0.7426, 0.1384, 0.5913], ["O", 0.5751, 0.689, 0.5628], ["Hf", 0.8124, 0.647, 0.2809], ["Hf", 0.384, 0.242, 0.6082], ["O", 0.7338, 0.97, 0.4131], ["Hf", 0.3449, 0.4192, 0.8826], ["Hf", 0.8133, 0.3033, 0.9956], ["Hf", 0.7447, 0.0646, 0.2316], ["Ti", 0.2209, 0.8016, 0.3916], ["O", 0.1561, 0.5085, 0.6325], ["Hf", 0.2294, 0.1187, 0.3431], ["N", 0.8405, 0.8062, 0.9351], ["O", 0.9196, 0.0407, 0.311], ["Ti", 0.6908, 0.8162, 0.4878], ["Hf", 0.2732, 0.8984, 0.1114], ["Hf", 0.5838, 0.0943, 0.4671], ["Hf", 0.7127, 0.818, 0.7938], ["O", 0.0068, 0.9291, 0.5367], ["O", 0.2475, 0.3289, 0.5216], ["O", 0.5988, 0.7632, 0.9561], ["O", 0.6849, 0.6265, 0.7834], ["O", 0.3132, 0.9083, 0.7512], ["O", 0.5355, 0.8655, 0.7603], ["O", 0.1752, 0.2599, 0.2335], ["O", 0.3885, 0.9388, 0.9716], ["O", 0.4171, 0.3877, 0.7208], ["N", 0.7918, 0.8288, 0.6306], ["O", 0.6626, 0.4217, 0.0674], ["O", 0.0678, 0.989, 0.815], ["O", 0.1508, 0.3532, 0.8452], ["Hf", 0.0889, 0.4879, 0.9729], ["Hf", 0.5204, 0.5411, 0.6819], ["O", 0.1174, 0.6919, 0.4383], ["Hf", 0.5231, 0.5884, 0.3974], ["O", 0.8996, 0.7868, 0.207], ["O", 0.256, 0.1384, 0.7136], ["O", 0.4585, 0.277, 0.1862], ["O", 0.4767, 0.545, 0.2294], ["O", 0.2439, 0.5068, 0.3004], ["O", 0.764, 0.0035, 0.8224], ["O", 0.9397, 0.6167, 0.6387], ["O", 0.0208, 0.1503, 0.6546], ["O", 0.7429, 0.2197, 0.1336], ["O", 0.6588, 0.4507, 0.3799], ["O", 0.2661, 0.9075, 0.5225], ["O", 0.9929, 0.5781, 0.8442], ["O", 0.1039, 0.7807, 0.6837], ["O", 0.3573, 0.7013, 0.4518], ["Hf", 0.6196, 0.3419, 0.2242], ["Hf", 0.3087, 0.5891, 0.1549], ["O", 0.2854, 0.767, 0.2393], ["O", 0.6449, 0.7129, 0.3485], ["O", 0.5502, 0.2665, 0.5452], ["N", 0.8624, 0.9904, 0.0967], ["Hf", 0.083, 0.1838, 0.8277], ["O", 0.5041, 0.1203, 0.7314], ["Hf", 0.0526, 0.3131, 0.5427], ["Hf", 0.934, 0.9679, 0.9346], ["Ti", 0.9424, 0.7696, 0.5744], ["Hf", 0.731, 0.3236, 0.5135], ["N", 0.6602, 0.1966, 0.3445], ["O", 0.3336, 0.7266, 0.0318], ["O", 0.5417, 0.9164, 0.5148], ["O", 0.0672, 0.4372, 0.4171], ["Hf", 0.9019, 0.0771, 0.4903], ["O", 0.429, 0.4957, 0.5203], ["O", 0.3919, 0.6775, 0.7154], ["Ti", 0.7528, 0.8283, 0.077], ["Hf", 0.3057, 0.2391, 0.0942], ["O", 0.9042, 0.3695, 0.6449]]}, "run_times": ["r²SCAN and HSE06 on the channel's crystal in our DFT code (4 atoms): 11 s on 16 vCPUs (Intel Xeon).", "melt, quench and vibrations of the glass with PET-MAD, 6 runs (102 atoms): 1,681 to 1,885 s each on 4 vCPUs (AMD EPYC).", "r²SCAN relaxation of the glass in our DFT code, 6 runs (102 atoms): 253 to 744 s each on 16 vCPUs (AMD EPYC, Intel Xeon).", "levels of the glass in our DFT code, once with HSE06 and twice with dielectric-dependent PBE0, 6 runs (102 atoms): 489 to 1,122 s each on 16 vCPUs (AMD EPYC, Intel Xeon).", "melt and quench of the insulator on the channel with PET-MAD, 10 runs (281 atoms): 656 to 2,277 s each on 16 vCPUs (AMD EPYC, Intel Xeon).", "r²SCAN relaxation of the stack in our DFT code, 10 runs (371 atoms): 408 to 993 s each on 16 vCPUs (AMD EPYC, Intel Xeon)."]}